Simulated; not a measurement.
{"formula": "Na2ZrMo3O12", "space_group": "C2/c", "property": "Bader charges", "method": {"name": "r²SCAN, with Bader's analysis of the density", "program": "our DFT code", "known_error": "In our tests on over 100 crystals, our DFT code's and VASP's mean charges of an element differed by 0.01 e in the median, and by about 0.3 e at most, in perchlorates, where our DFT code's match a calculation with all the electrons."}, "notes": ["Sites are numbered by element in the order of the structure's list, and are given only where an element's atoms differ by 0.05 e or more.", "A Bader charge is not an oxidation state: in a salt it's usually smaller, and in an alloy it also counts how the atoms share the space.", "Our own script averages the atoms' charges, and gives any maximum of the density on a bond between two like atoms of a non-metal or metalloid to those atoms.", "The remaining notes are on the crystal's structure and ground state.", "A real form can lie above another if it is made at high pressure or temperature. DFT can also misrank two forms, as r²SCAN puts rutile above anatase, and hcp Co above bcc.", "In a wide-gap oxide of Ti, V, Nb, Ta, Mo or W, the gap in r²SCAN is typically 0 to 15% below the measured edge of absorption, by our tests."], "caution": "The crystal's structure or ground state is in some doubt; see the notes after the results.", "values": {"mean_charges_e": {"Na": 0.91, "Zr": 2.74, "Mo": 2.76, "O": -1.07}, "charges_of_unlike_sites_e": {"O1": -1.15, "O2": -1.23, "O3": -0.99, "O4": -1.11, "O5": -0.91, "O6": -1.03}, "mean_basin_volumes_Å3": {"Na": 8.5, "Zr": 9.9, "Mo": 9.5, "O": 14.1}}, "structure": {"cell": {"a": 16.334, "b": 11.291, "c": 5.014, "beta": 103.75}, "sites": [["Na", "8f", 0.1625, 0.12, 0.4069], ["Zr", "4e", 0, 0.3742, 0.25], ["Mo", "4e", 0, 0.8562, 0.25], ["Mo", "8f", 0.1633, 0.3933, 0.8946], ["O", "8f", 0.0492, 0.23, 0.5222], ["O", "8f", 0.0731, 0.4619, 0.624], ["O", "8f", 0.0785, 0.0561, 0.9462], ["O", "8f", 0.103, 0.3092, 0.0869], ["O", "8f", 0.2184, 0.2958, 0.7441], ["O", "8f", 0.2323, 0.4705, 0.1628]], "relaxed_in": "r²SCAN", "starting_structure": "a measured one from the Crystallography Open Database"}, "ground_state": {"method": "r²SCAN", "program": "our DFT code", "energy_above_hull_meV_per_atom": 7, "magnetic_order": "none"}, "notes_on_the_results": {"notes": ["The remaining notes are on the crystal's structure and ground state.", "The crystal lies 7 meV per atom above another structure of this formula, one built by analogy with a form of Na₂ThMo₃O₁₂, in space group C2/c too but with its atoms arranged differently."]}, "run_times": {"this_property": ["Our DFT code, r²SCAN single point with Bader charges (36 atoms, 96 k-points): 28 s on 16 vCPUs (AMD EPYC)."]}}